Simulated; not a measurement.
{"formula": "TaNi4Ga3", "space_group": "R-3m", "property": "relaxed structure and formation energy", "method": {"name": "r²SCAN", "program": "dft", "known_error": "On alloys and other crystals with few anions or none in our tests, it missed measured formation enthalpies by 0.05 eV per atom and volumes by 1.5% on average. Its competing phases and elements may have used any of our builds. Put on one zero, their energies agreed within 0.13 meV per atom in nine of ten, but about one magnetic run in fifty ended in another state."}, "notes": ["A learned potential took the relaxation's first steps, and DFT finished it. No distortion of lower symmetry was looked for, except any that an order of spins or orbitals brings, so the crystal may be unstable against one.", "The values with spin–orbit coupling rest on a further run, with no atom moved. All the others leave it out.", "The hull is built from a list of measured and predicted phases of these elements, in the same method. Most of those were relaxed by a learned potential and then loosely by DFT, which in a few left the potential's cell as it was.", "In our tests the cohesive energies of 22 transition metals missed by 0.4 eV per atom on average, and a compound carries its elements' errors in proportion.", "The states at the Fermi level are averaged over about 0.1 eV.", "A label such as Ni1 counts that element's sites, in the structure's order.", "The formation energy is relative to bcc Ta, ferromagnetic fcc Ni and α-Ga.", "Our list of phases has no other structure of this formula, so none was compared."], "structure": {"cell": {"a": 4.122, "c": 20.488}, "sites": [["Ta", "3a", 0, 0, 0], ["Ni", "6c", 0, 0, 0.1256], ["Ni", "6c", 0, 0, 0.3807], ["Ga", "3b", 0, 0, 0.5], ["Ga", "6c", 0, 0, 0.2524]], "relaxed_in": "r²SCAN", "before_relaxation": {"source": "a calculated one from the Alexandria database", "space_group": "R-3m", "cell": {"a": 4.164, "c": 20.797}, "sites": [["Ta", "3a", 0, 0, 0], ["Ni", "6c", 0, 0, 0.1253], ["Ni", "6c", 0, 0, 0.3813], ["Ga", "3b", 0, 0, 0.5], ["Ga", "6c", 0, 0, 0.2534]]}}, "values": {"formation_energy_eV_per_atom": -0.327, "energy_above_hull_meV_per_atom": 76, "cohesive_energy_eV_per_atom": 4.71, "band_gap_eV": 0.0, "states_at_fermi_level_per_eV_per_atom": 0.54, "unenhanced_sommerfeld_coefficient_mJ_per_K2_per_mol_of_atoms": 1.27, "density_g_per_cm3": 10.33, "volume_Å3_per_atom": 12.56, "magnetic_order": "none", "formation_energy_with_spin_orbit_eV_per_atom": -0.328, "band_gap_with_spin_orbit_eV": 0.0, "states_at_fermi_level_with_spin_orbit_per_eV_per_atom": 0.54, "dimensions_of_bonding": 3, "is_polar": false, "nearest_neighbours_Å": {"Ni–Ga": 2.44, "Ta–Ni": 2.57}, "neighbours": {"Ta": "8 Ni at 2.57 Å and 6 Ga at 2.90 Å", "Ni1": "7 Ga (3 at 2.52, 3 at 2.55 and 1 at 2.60 Å), 1 Ta at 2.57 Å and 6 Ni (3 at 2.87 and 3 at 2.92 Å)", "Ni2": "5 Ga (1 at 2.44, 3 at 2.48 and 1 at 2.63 Å), 3 Ta at 2.57 Å and 3 Ni at 2.87 Å", "Ga1": "8 Ni (2 at 2.44 and 6 at 2.52 Å) [cube]", "Ga2": "8 Ni at 2.48 to 2.63 Å and 3 Ta at 2.90 Å"}, "shortest_distances_of_other_pairs_Å": {"Ga–Ga": 2.96}, "lowest_mixture_of_other_formulas": [{"formula": "Ni2Ga3", "space_group": "P-3m1", "share_of_atoms": 0.417, "formation_energy_eV_per_atom": -0.426, "structure_is_from": "the Materials Project"}, {"formula": "Ni2TaGa", "space_group": "P6_3/mmc", "share_of_atoms": 0.417, "formation_energy_eV_per_atom": -0.405, "structure_is_from": "Alexandria"}, {"formula": "TaNi6Ga", "space_group": "P4/mmm", "share_of_atoms": 0.167, "formation_energy_eV_per_atom": -0.343, "structure_is_from": "the Materials Project"}], "energy_above_that_mixture_meV_per_atom": 76}, "notes_on_the_results": {"notes": ["The Ni₂TaGa in the mixture lies 37 meV per atom below a measured form, which is in space group Fm-3m (COD 1522471).", "No lower state came from starting with parallel or opposed spins."]}, "run_times": {"relaxation_and_ground_state": ["The learned potential PET-OMat, first guess at the structure, which DFT may not use (8 atoms): 10 s on 4 vCPUs (AMD EPYC).", "r²SCAN single point, 11 runs: from 7 s (8 atoms, 392 k-points, light settings) to 57 s (16 atoms, 196 k-points, spin-polarised, light settings) on 4 vCPUs (Intel Xeon), summing to 3.5 min.", "r²SCAN relaxation (8 atoms, 392 k-points, 6 steps): 19 s on 4 vCPUs (Intel Xeon).", "r²SCAN relaxation (8 atoms, 864 k-points, 4 steps): 7 s on 16 vCPUs (AMD EPYC).", "r²SCAN single point with band energies (8 atoms, 500 k-points, bands at 213 k-points): 18 s on 4 vCPUs (Intel Xeon).", "r²SCAN single point with density of states (8 atoms, 196 k-points, 1,568-point k-mesh for the density of states): 16 s on 4 vCPUs (Intel Xeon).", "r²SCAN+SOC single point with density of states (8 atoms, 196 k-points, 1,568-point k-mesh for the density of states): 18 s on 16 vCPUs (AMD EPYC).", "Together these used 25 vCPU-minutes."]}}